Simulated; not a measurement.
{"formula": "Au3In4", "space_group": "C2/m", "property": "optical response and colour of a metal", "method": {"name": "r²SCAN", "program": "dft", "known_error": "In our tests on 21 metals, its reflectance near 633 nm missed the measured one by 4 percentage points in the median, but by 19 to 28 in copper, TiN and AuAl₂, and in an earlier test by 38 in VN."}, "notes": ["The spectrum is that of independent particles, without local fields or spin–orbit coupling. The free electrons' damping isn't calculated, but taken as 0.1 eV. The transitions between bands are smeared by 0.1 eV, and their lifetimes, which would smooth peaks and dips, are left out.", "A reflectance is a flat surface's at normal incidence, and the colour is that of its mirror reflection in daylight. They and ε are means over polarisations. The film is free-standing and has that mean ε, and the sunlight is AM1.5G. The sphere is far smaller than the wavelength, and a value for a range is a mean over photon energy. The dip is the lowest clear local minimum from 390 to 750 nm, and its place is only rough.", "r²SCAN puts the filled d bands of Au too high, so any transitions from them begin too low, in a true metal by some tenths of an eV.", "The lowest plasmon is taken as the first energy at which ε₁ rises through zero with an ε₂ under 2, or under 5 if that zero is sharp. The strongest peak of energy loss can lie far higher. Over 8 eV ε₁ often grazes zero, so the plasmon can be many eV wide, and another zero could have counted. Its energy hasn't been tested against measurement."], "values": {"unscreened_plasma_energy_of_free_electrons_eV": 7.01, "least_unscreened_plasma_energy_over_polarisations_eV": 5.86, "polarisation_of_plasmon_and_onset": "in the direction in which the crystal conducts best", "lowest_plasmon_eV": 9.7, "interband_onset_eV": null, "reflectance_percent": {"450 nm": 78, "550 nm": 74, "633 nm": 70, "650 nm": 70}, "permittivity_at_633_nm": {"ε1": -11, "ε2": 25}, "dip_in_reflectance": {"wavelength_nm": 610, "reflectance_percent": 70}, "interband_ε2": {"0.5 eV": 62, "0.75 eV": 32, "1 eV": 30, "1.25 eV": 33, "1.5 eV": 26, "2 eV": 25, "3 eV": 7.8, "5 eV": 3.5}, "plasmonic_quality_−ε1/ε2_at_633_nm": 0.44, "colour_CIELAB": {"L*": 89, "a*": -2, "b*": -3, "C*": 4}, "sunlight_absorbed_by_an_opaque_piece_percent": 24, "daylight_through_a_10_nm_film_percent": 15, "width_of_hyperbolic_range_eV": 0.0, "absorption_of_a_small_sphere_in_water_um2_per_um3": {"400 to 700 nm": 9.9, "700 to 1350 nm": 3.5}, "mean_interband_ε2_from_800_to_2500_nm": 34}, "structure": {"cell": {"a": 7.676, "b": 4.42, "c": 9.79, "beta": 104.9}, "sites": [["Au", "2a", 0, 0, 0], ["Au", "4i", 0.0974, 0, 0.2925], ["In", "4i", 0.1986, 0, 0.5962], ["In", "4i", 0.3804, 0, 0.1429]], "relaxed_in": "r²SCAN", "starting_structure": "a calculated one from the Alexandria database"}, "ground_state": {"method": "r²SCAN", "program": "dft", "energy_above_hull_meV_per_atom": 1, "magnetic_order": "none"}, "notes_on_the_results": {"notes": ["The free electrons' plasma energy is 7.01 eV (7.5 along a, 7.5 along b and 5.9 perpendicular to the ab plane). The plasmon is given for light polarised in the direction in which the crystal conducts best. With the transitions between bands, the lowest plasmon lies at 9.70 eV, where that polarisation's ε₁ rises through zero and ε₂, with the free electrons' part, is 1.4.", "Up to 8 eV, the mean ε₂ of the transitions between bands has a local peak of 4.3 at 4.4 eV. For light polarised in the direction in which the crystal conducts best, the ε₂ of the transitions between bands is already over 1 at 0.3 eV, the lowest energy that is looked at, so no onset is given. A clear window, in which it stays under 1 just above the plasmon, is looked for only where the plasmon lies under 5 eV.", "At 633 nm, by axis, ε is −19 + 19i along a, −19 + 19i along b and 4.3 + 37i perpendicular to the ab plane. Depending on the polarisation, the reflectance runs from 62 to 75%, a contrast of 13 points.", "The absorption of a small sphere of it in water has no strong, clear peak between 0.5 and 5 eV, but rises to 146 μm² per μm³ by 5 eV. The sphere's plasmon needs ε₁ near −3.5 and a small ε₂.", "From 1.49 eV to 2.06 eV, ε₁ is negative for one polarisation and positive for another. But to count as hyperbolic it has to be larger in size than ε₂ in both, and no such range is 0.05 eV wide. Within that stretch it comes nearest at 1.80 eV, where ε is −22 + 22i along a and 5.5 + 31i perpendicular to the ab plane.", "The remaining notes are on the crystal's structure and ground state.", "The crystal's structure is within 0.1 Å of space group R-3m."]}, "run_times": {"this_property": ["r²SCAN single point with independent-particle optics (7 atoms, 400 k-points, 46 empty bands): 45 min on 4 vCPUs (AMD EPYC)."]}}